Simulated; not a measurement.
{"formula": "Sb8Se3S9", "space_group": "P-1", "property": "phonon spectrum", "method": {"name": "harmonic phonons by finite displacements in r²SCAN+rVV10", "program": "The DFT code for the forces and phonopy 4.13 for the interpolation, with our own scripts for the force constants and sums", "known_error": "In our tests of r²SCAN on insulators without moments, the highest optical frequency at Γ, without any longitudinal shift, was typically 1.3% from the measured one (91 crystals) and the entropy at 298 K 1.2% (62), with nine in ten within about 6 and 4%, but one soft polar mode was 30% too low."}, "notes": ["The force constants are from frozen waves at 8 distinct wavevectors, on a superlattice that is at least 15 Å across.", "The LO–TO splitting is from Born charges and ε∞ found by perturbation theory with r²SCAN.", "The optical frequencies at Γ are without the shift of the longitudinal modes.", "The sums over the modes are given whether or not the crystal survives to each temperature, and leave out anharmonicity and thermal expansion.", "An instability between the calculated wavevectors could be missed, as could a weak one to a uniform strain.", "The Debye temperature is that of a Debye spectrum with the same mean frequency, and can lie far from the usual one, which rests on the sound waves.", "The dispersion's lines are in the reciprocal axes of the conventional cell, and run from Γ up to the wave that doubles the primitive cell. A point with * is interpolated, which is least sure for the lowest branches, and can make a real mode imaginary. At ζ = 0 the longitudinal modes have their shift for that direction. Only the lowest and the highest modes are listed, and … stands for the rest.", "Wavevectors q are in the reciprocal axes of the conventional cell.", "The values leave out spin–orbit coupling.", "The remaining notes are on the crystal's structure and ground state.", "The gap in r²SCAN+rVV10 is typically 20 to 30% too narrow, by our tests."], "values": {"has_imaginary_modes": false, "highest_frequency_cm-1": 336, "optical_frequencies_at_gamma_cm-1": [22, 30, 32, 34, 36, 36, 42, 43, 45, 46, 47, 52, 53, 57, 58, 58, 59, 60, 62, 63, 64, 68, 71, 72, 73, 74, 75, 75, 77, 78, 82, 83, 86, 91, 92, 95, 96, 97, 98, 107, 108, 112, 116, 116, 117, 118, 121, 122, 124, 124, 127, 127, 130, 130, 134, 140, 146, 150, 152, 154, 155, 155, 157, 165, 168, 169, 171, 173, 173, 178, 180, 182, 185, 188, 190, 193, 198, 204, 205, 205, 208, 208, 212, 215, 216, 218, 219, 219, 221, 224, 230, 232, 238, 239, 241, 246, 248, 249, 250, 255, 255, 257, 259, 277, 285, 287, 289, 294, 303, 304, 308, 313, 313, 314, 315, 320, 332], "highest_longitudinal_frequency_at_gamma_cm-1": 336, "frequencies_at_zone_boundary_cm-1": {"q = (0, 0, 1/2)": [15, 16, 22, 23, 30, 34, 34, 34, 36, 36, 44, 44, 44, 45, 52, 53, 54, 54, 59, 60, 60, 62, 62, 63, 68, 72, 72, 74, 75, 76, 76, 78, 80, 81, 83, 83, 91, 92, 97, 97, 97, 102, 103, 106, 114, 116, 116, 118, 118, 121, 124, 124, 124, 126, 128, 129, 130, 134, 139, 145, 149, 152, 153, 155, 157, 161, 165, 168, 169, 171, 172, 175, 178, 181, 182, 185, 188, 189, 194, 199, 203, 205, 207, 208, 212, 212, 214, 217, 219, 219, 219, 221, 224, 230, 235, 238, 240, 241, 246, 246, 250, 251, 254, 255, 259, 262, 278, 283, 287, 292, 293, 297, 307, 309, 313, 313, 315, 315, 326, 336], "q = (0, 1/2, 0)": [26, 26, 27, 27, 33, 35, 35, 37, 38, 38, 44, 44, 46, 46, 47, 49, 60, 61, 62, 63, 65, 65, 65, 66, 68, 71, 72, 73, 74, 75, 78, 79, 84, 85, 90, 92, 93, 95, 96, 97, 99, 105, 107, 112, 112, 113, 114, 116, 120, 124, 126, 127, 128, 129, 133, 135, 137, 142, 146, 151, 152, 153, 154, 154, 157, 160, 160, 170, 170, 171, 174, 180, 182, 184, 186, 188, 190, 190, 191, 200, 202, 203, 205, 206, 208, 211, 212, 216, 217, 218, 221, 223, 224, 231, 237, 240, 240, 243, 249, 250, 250, 252, 254, 254, 258, 258, 282, 285, 292, 293, 299, 302, 306, 309, 312, 313, 315, 315, 321, 328], "q = (0, 1/2, 1/2)": [26, 27, 28, 30, 32, 34, 36, 38, 38, 38, 44, 44, 45, 45, 47, 49, 60, 62, 62, 63, 63, 64, 64, 67, 67, 70, 72, 73, 75, 76, 79, 79, 84, 85, 89, 92, 93, 94, 96, 97, 99, 105, 109, 112, 112, 113, 115, 118, 118, 121, 126, 128, 128, 129, 133, 135, 136, 143, 147, 150, 151, 153, 153, 155, 158, 159, 159, 169, 171, 171, 174, 180, 183, 183, 186, 186, 189, 191, 191, 199, 203, 203, 206, 207, 207, 209, 214, 216, 216, 219, 220, 221, 223, 231, 236, 240, 241, 241, 249, 249, 250, 251, 253, 253, 258, 259, 283, 283, 290, 291, 293, 296, 308, 311, 312, 313, 315, 316, 322, 331], "q = (1/2, 0, 1/2)": [34, 37, 40, 41, 41, 43, 46, 48, 49, 50, 51, 52, 53, 55, 58, 59, 60, 60, 62, 62, 65, 66, 67, 67, 68, 68, 71, 73, 76, 76, 79, 80, 86, 89, 90, 92, 94, 95, 99, 101, 104, 104, 105, 107, 109, 111, 112, 115, 117, 117, 120, 121, 124, 126, 128, 130, 131, 132, 139, 141, 147, 149, 154, 154, 158, 161, 161, 164, 171, 171, 173, 173, 174, 176, 179, 183, 185, 187, 191, 196, 196, 199, 200, 201, 204, 207, 217, 219, 223, 224, 226, 231, 232, 232, 241, 243, 245, 250, 251, 255, 258, 259, 262, 264, 265, 268, 272, 273, 275, 277, 294, 296, 300, 304, 312, 314, 316, 318, 319, 320], "q = (1/2, 0, 0)": [35, 36, 40, 40, 42, 42, 47, 48, 50, 50, 51, 51, 54, 55, 57, 58, 59, 61, 62, 63, 65, 65, 66, 68, 68, 68, 70, 73, 76, 76, 79, 80, 85, 87, 92, 93, 93, 94, 98, 102, 103, 105, 106, 107, 109, 111, 113, 114, 117, 117, 121, 121, 124, 125, 129, 130, 130, 131, 139, 142, 146, 150, 153, 155, 158, 161, 161, 165, 171, 171, 173, 174, 174, 176, 180, 182, 185, 187, 191, 195, 197, 199, 200, 202, 204, 207, 216, 219, 222, 224, 225, 231, 232, 233, 240, 244, 247, 249, 250, 256, 257, 259, 263, 263, 265, 268, 271, 272, 278, 279, 293, 294, 301, 303, 312, 314, 315, 318, 319, 320], "q = (1/2, 1/2, 0)": [39, 39, 40, 41, 42, 43, 45, 45, 46, 48, 49, 51, 52, 53, 54, 55, 55, 58, 59, 60, 64, 65, 66, 69, 70, 70, 72, 73, 76, 78, 81, 81, 89, 89, 90, 90, 93, 94, 95, 96, 101, 103, 104, 105, 105, 107, 108, 110, 116, 116, 122, 122, 123, 124, 124, 129, 131, 131, 136, 144, 145, 148, 153, 157, 158, 163, 164, 166, 169, 171, 172, 173, 175, 178, 178, 181, 182, 184, 192, 195, 198, 199, 201, 206, 206, 209, 217, 218, 221, 224, 225, 232, 232, 234, 243, 244, 247, 250, 250, 252, 256, 256, 262, 263, 264, 267, 269, 274, 276, 281, 292, 297, 300, 303, 312, 315, 315, 318, 319, 320], "q = (1/2, 1/2, 1/2)": [39, 39, 40, 41, 43, 43, 45, 45, 47, 48, 49, 50, 52, 54, 54, 54, 55, 56, 59, 61, 64, 66, 66, 68, 68, 71, 72, 73, 77, 78, 81, 81, 88, 89, 90, 90, 93, 94, 95, 96, 100, 103, 103, 105, 105, 106, 109, 110, 116, 117, 121, 122, 122, 124, 125, 128, 130, 132, 136, 144, 145, 148, 153, 157, 158, 163, 164, 167, 169, 171, 172, 174, 175, 177, 178, 181, 182, 185, 193, 194, 198, 199, 202, 206, 206, 208, 217, 219, 221, 224, 225, 232, 232, 233, 241, 245, 247, 248, 252, 254, 255, 257, 262, 262, 265, 266, 272, 274, 275, 279, 292, 298, 300, 303, 312, 315, 316, 317, 319, 320]}, "dispersion_cm-1": {"(ζ, 0, 0)": {"ζ = 0": [0, 0, 0, 22, 31, 32, 35, 36, 36, 42, 43, 45, 46, 47, 53, 57, 57, "…", 313, 314, 315, 321, 332], "ζ = 1/4*": [19, 24, 35, 40, 41, 43, 43, 44, 46, 47, 48, 48, 54, 55, 57, "…", 314, 315, 315, 320, 327], "ζ = 1/2": [35, 36, 40, 40, 42, 42, 47, 48, 50, 50, 51, 51, 54, 55, 57, 58, 59, "…", 314, 315, 318, 319, 320]}, "(0, ζ, 0)": {"ζ = 0": [0, 0, 0, 22, 31, 32, 34, 36, 36, 43, 45, 46, 47, 47, 52, 53, 57, "…", 313, 314, 315, 320, 332], "ζ = 1/4*": [14, 17, 22, 25, 32, 32, 36, 37, 37, 39, 44, 45, 46, 47, 50, "…", 313, 315, 315, 320, 330], "ζ = 1/2": [26, 27, 27, 27, 33, 35, 35, 37, 38, 38, 44, 44, 46, 46, 47, "…", 313, 315, 315, 321, 328]}, "(0, 0, ζ)": {"ζ = 0": [0, 0, 0, 22, 31, 33, 34, 36, 36, 42, 43, 45, 46, 47, 52, 53, 57, "…", 313, 314, 315, 326, 336], "ζ = 1/4*": [9, 12, 18, 20, 30, 31, 34, 36, 36, 41, 43, 45, 45, 46, 52, "…", 313, 314, 315, 326, 336], "ζ = 1/2": [15, 16, 22, 23, 30, 33, 34, 34, 36, 37, 44, 44, 45, 45, 52, "…", 313, 313, 315, 315, 326, 336]}}, "density_of_states": {"bin_width_cm-1": 20, "percent_of_modes": [0, 5, 10, 12, 7, 8, 7, 6, 7, 6, 6, 6, 7, 3, 4, 5, 1]}, "mean_frequency_cm-1": 155, "mean_frequency_by_element_cm-1": {"Sb": 102, "Se": 135, "S": 209}, "debye_temperature_of_the_mean_frequency_K": 298, "widest_gap_cm-1": 0, "zero_point_energy_meV_per_atom": 28.8, "vibrational_free_energy_meV_per_atom": {"50 K": 28, "100 K": 22, "200 K": -1, "298 K": -34, "600 K": -181, "1000 K": -435}, "vibrational_entropy_J_per_K_mol_atoms": {"50 K": 5.9, "100 K": 14.8, "200 K": 28.4, "298 K": 37.5, "600 K": 54.4, "1000 K": 67.0}, "isochoric_heat_capacity_J_per_K_mol_atoms": {"50 K": 9.1, "100 K": 16.6, "200 K": 22.0, "298 K": 23.5, "600 K": 24.6, "1000 K": 24.8}, "isochoric_specific_heat_at_298_K_J_per_g_K": 0.314, "mean_on_site_force_constant_N_per_m": {"Sb": 108, "Se": 99, "S": 93}, "rms_displacement_along_one_axis_at_298_K_Å": {"Sb": 0.129, "Se": 0.114, "S": 0.119}, "rms_displacement_along_one_axis_at_0_K_Å": {"Sb": 0.044, "Se": 0.045, "S": 0.056}, "rms_displacement_by_axis_at_298_K_Å": {"Sb": {"a": 0.119, "b": 0.144, "c": 0.124}, "Se": {"a": 0.112, "b": 0.115, "c": 0.115}, "S": {"a": 0.111, "b": 0.12, "c": 0.124}}}, "structure": {"cell": {"a": 7.746, "b": 11.295, "c": 12.222, "alpha": 90.31, "beta": 108.35, "gamma": 90}, "sites": [["Sb", "2i", 0.0511, 0.4671, 0.3536], ["Sb", "2i", 0.113, 0.3342, 0.9701], ["Sb", "2i", 0.1396, 0.8228, 0.5312], ["Sb", "2i", 0.2049, 0.96, 0.1508], ["Sb", "2i", 0.3083, 0.0334, 0.8532], ["Sb", "2i", 0.3606, 0.168, 0.473], ["Sb", "2i", 0.3928, 0.6721, 0.0293], ["Sb", "2i", 0.4448, 0.5336, 0.6462], ["Se", "2i", 0.0186, 0.1958, 0.7832], ["Se", "2i", 0.0961, 0.8691, 0.944], ["Se", "2i", 0.2711, 0.3048, 0.2863], ["S", "2i", 0.0633, 0.0613, 0.3783], ["S", "2i", 0.1461, 0.3757, 0.5458], ["S", "2i", 0.187, 0.5591, 0.1204], ["S", "2i", 0.2284, 0.6893, 0.7044], ["S", "2i", 0.3143, 0.4431, 0.8739], ["S", "2i", 0.3492, 0.6203, 0.4515], ["S", "2i", 0.3983, 0.1231, 0.0468], ["S", "2i", 0.4345, 0.9414, 0.6212], ["S", "2i", 0.4776, 0.8063, 0.2051]], "relaxed_in": "r²SCAN+rVV10", "starting_structure": "an ordered model of a disordered alloy, made by putting other elements into a structure from the Materials Project or the Crystallography Open Database and relaxing it with the learned potential PET-OMat"}, "ground_state": {"method": "r²SCAN+rVV10", "program": "dft", "energy_above_hull_meV_per_atom": 4, "magnetic_order": "none"}, "notes_on_the_results": {"notes": ["The zone's boundary is listed only where a wave doubles the cell. The softest mode there has 68% of its kinetic energy on Sb, 18% on Se and 14% on S, and moves the atoms mostly along a. Sb moves furthest.", "The spectrum has no gap wider than 6 cm⁻¹."]}, "run_times": {"this_property": ["r²SCAN+rVV10 single point, 541 runs: from 40 s (40 atoms, 32 k-points) to 5.2 min (80 atoms, 16 k-points) on 16 vCPUs, summing to 15 h.", "r²SCAN DFPT permittivity and Born charges with their ground state (40 atoms, 24 k-points, further k-points of its own for the field's response): 9.4 min on 16 vCPUs (AMD EPYC).", "phonopy, phonon spectrum and thermal properties from given force constants (40 atoms): 37 s on 4 vCPUs (Intel Xeon).", "phonopy, phonon density of states from given force constants (40 atoms): 4 s on 4 vCPUs (Intel Xeon).", "phonopy, phonon dispersion from given force constants (40 atoms): 2 s on 4 vCPUs (Intel Xeon).", "Together these used 240 vCPU-hours."]}}